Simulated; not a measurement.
{"formula": "YTiTaO6", "space_group": "P2_1/c", "property": "electric field gradients and quadrupole couplings", "method": {"name": "r²SCAN", "program": "dft", "known_error": "In our tests on 74 crystals, 83 quadrupole couplings of various elements lay typically 10% from the measured ones, and within 25% four times in five, though small ones can be far off."}, "notes": ["The gradients are for atoms at rest. Vzz is the tensor's principal value of largest size. A coupling is the size of eQVzz/h, for the isotope's tabulated quadrupole moment Q (Stone, IAEA, INDC(NDS)-0833, 2021). A site's number counts its element's sites in the structure's order.", "Spin–orbit coupling is left out, which can move the gradients at and beside Ta. In our tests it moved some heavy elements' by next to nothing, and Bi's in Bi₂Se₃ by over half.", "The remaining notes are on the crystal's structure and ground state.", "In a wide-gap oxide of Ti, V, Nb, Ta, Mo or W, the gap in r²SCAN is typically 0 to 15% below the measured edge of absorption, by our tests."], "caution": "Some of these results are doubtful; see the notes after them.", "values": {"sites": {"Y": {"Vzz_1e21_V_per_m2": -4.01, "asymmetry": 0.5}, "Ti": {"Vzz_1e21_V_per_m2": -3.45, "asymmetry": 0.2, "Vzz_axis": "at 49° to its shortest bond (to O)", "isotope": "49Ti", "quadrupole_coupling_size_MHz": 20.6, "highest_NQR_line_MHz": 4.4}, "Ta": {"Vzz_1e21_V_per_m2": -16.0, "asymmetry": 0.82, "isotope": "181Ta", "quadrupole_coupling_size_MHz": 1229, "highest_NQR_line_MHz": 245}, "O1": {"Vzz_1e21_V_per_m2": 1.63, "asymmetry": 0.37, "isotope": "17O", "quadrupole_coupling_size_MHz": 1.01, "highest_NQR_line_MHz": 0.295}, "O2": {"Vzz_1e21_V_per_m2": 0.9, "asymmetry": 0.47, "isotope": "17O", "quadrupole_coupling_size_MHz": 0.56, "highest_NQR_line_MHz": 0.161}, "O3": {"Vzz_1e21_V_per_m2": -2.71, "asymmetry": 0.51, "isotope": "17O", "quadrupole_coupling_size_MHz": 1.68, "highest_NQR_line_MHz": 0.48}, "O4": {"Vzz_1e21_V_per_m2": 2.51, "asymmetry": 0.99, "isotope": "17O", "quadrupole_coupling_size_MHz": 1.55, "highest_NQR_line_MHz": 0.411}, "O5": {"Vzz_1e21_V_per_m2": 1.07, "asymmetry": 0.55, "isotope": "17O", "quadrupole_coupling_size_MHz": 0.664, "highest_NQR_line_MHz": 0.189}, "O6": {"Vzz_1e21_V_per_m2": 1.28, "asymmetry": 0.89, "isotope": "17O", "quadrupole_coupling_size_MHz": 0.795, "highest_NQR_line_MHz": 0.214}}}, "structure": {"cell": {"a": 5.186, "b": 14.627, "c": 5.573, "beta": 90.4}, "sites": [["Y", "4e", 0.2463, 0.0002, 0.2328], ["Ti", "4e", 0.1831, 0.6646, 0.187], ["Ta", "4e", 0.3217, 0.1691, 0.6776], ["O", "4e", 0.034, 0.0926, 0.5598], ["O", "4e", 0.0838, 0.5871, 0.41], ["O", "4e", 0.1483, 0.2396, 0.3662], ["O", "4e", 0.3566, 0.7419, 0.861], ["O", "4e", 0.4159, 0.0852, 0.9089], ["O", "4e", 0.4656, 0.5932, 0.0661]], "relaxed_in": "r²SCAN", "starting_structure": "a guess, made by putting other elements into another crystal's structure, and relaxing or resizing it with learned potentials"}, "ground_state": {"method": "r²SCAN", "program": "dft", "energy_above_hull_meV_per_atom": 0, "magnetic_order": "none"}, "notes_on_the_results": {"notes": ["Where the asymmetry is near 1, Vzz's sign and axis say little."]}, "run_times": {"this_property": ["r²SCAN single point with electric field gradients (36 atoms, 100 k-points): 18 s on 16 vCPUs (AMD EPYC)."]}}